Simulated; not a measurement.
{"property": "capture of carriers at a defect's level", "host": "β-Si₃N₄", "formula": "Si3N4", "space_group": "P6_3/m", "defect": "C on a site of Si next to C on a site of Si", "symbol": "C_Si–C_Si", "level": "(0/-1)", "method": "Every value is calculated by DFT, and not measured, in our plane-wave PAW DFT code. Each is under its method's name: the screened hybrid HSE06; DD-r²SCAN, which is r²SCAN with a share of 1/ε∞ = 0.248 of unscreened exact exchange; the middle-range hybrid HISS; or plain r²SCAN, whose gap is too narrow. The cell has 168 sites, on r²SCAN's lattice, with one mean-value k-point and smooth cutoffs centred on 480 eV (HSE06 and HISS) and 510 eV (DD-r²SCAN and r²SCAN). Each charge's start came from a search of many sites, shapes and spins in r²SCAN and HSE06, on an earlier build. HSE06 relaxed those starts. To find two states that a downhill path joins, one charge's structure is then given the other charge and relaxed. Each method relaxed both states at those spins, and followed each along the line through the minima, with closed shells kept unpolarised. Lower electronic states were searched for at both minima's structures, and not at the other points. The points take a looser SCF tolerance than the default, which moved a test's energy by under 0.2 meV. Where the carrier leaves its orbital on the defect, the difference of the two curves is extended as a straight line. Levels have Kumagai and Oba's correction (Phys. Rev. B 89, 195205), and count from that method's own band edges. The ions beyond the cell are added, as a second vibration that a point charge displaces, to the relaxation energies, Huang–Rhys factors, light, barriers and cross-sections. Cross-sections follow Alkauskas, Yan and Van de Walle (Phys. Rev. B 90, 075202), on each method's anharmonic curves. All take HSE06's electron–phonon coupling with the bands within 26 meV of the edge, uncorrected for the cell's charge, and a point charge's Sommerfeld factor at HSE06's harmonic mean mass. That analysis is by our own code. There is no spin–orbit coupling, dispersion term, vibrational entropy or narrowing of the gap by vibrations.", "lab_check": {"result": "This kind missed most of the marks that were set before it was compared with measurements. Only its levels passed. The figures are HSE06's, mostly for Si, Ge and GaN, and no gate oxide or silicon nitride was checked.", "levels": "Passed in HSE06 and DD-r²SCAN, and missed in the other two. 55 of 57 were found, and missed by 0.13 eV on average (10% of the gap), and by up to 0.67. DD-r²SCAN's missed by 0.13, HISS's by 0.18 and r²SCAN's by 0.28. Differences within a host missed by 0.14 eV, which is 90% of their mean size, though those over 0.2 eV had the right sign in 93% of pairs. The only three in oxides (Ga₂O₃ and ZnO) were all about 0.4 eV too shallow (34 to 71% of their depth). HSE06's gaps of GaN and AlN are 8% too narrow, and the other hybrids' 5 to 16% too wide. Oxides' gaps may be further off.", "relaxation_energies": "Missed. 20 were too large by 0.17 eV on average (53% of the measured mean), as an offset and not a factor, and the other hybrids' were larger still. In GaN about 0.07 eV of that comes from how the measured ones are defined. Changes within a host were good to 28%, and those over 0.1 eV had the right sign in 96% of pairs. Ten phonon energies were 37% too low, largely as they leave out the ions beyond the cell.", "light": "Missed. All 16 energies were too low, by 0.45 eV on average (17%; DD-r²SCAN's missed by 12% and HISS's by 11%) and by up to 1.3 in ZnO, though changes over 0.2 eV within a host all had the right sign. Ten widths in GaN were within 11% on average, but their order was unreliable.", "cross_sections": "Missed badly. 30 of 44 got a value. The 16 that release under three times their relaxation energy were off by a median factor of 10, and by up to 10⁵. The other 14 were off by a median factor of about 6,000, and by up to 10¹⁰ or more, nearly all too low, as were all 7 at attractive centres.", "barriers": "Missed. The cross-sections' own had a value for only 11, which missed by 0.02 eV on average, or as much as their size. Of the 16 classical barriers on the curves, 8 were under 0.1 eV, and the rest were 0.12 to 2.3 eV. So a high barrier or a small cross-section here doesn't show that the real capture is slow."}, "known_error": "A random sample, of 69 levels of 25 defects, was repeated in HSE06 in a cell about twice as large, at one k-point. In gaps over 2 eV the levels moved by 0.3% of the gap on average, the relaxation energies by 1.5% of their mean and the barriers by 5% of theirs. In narrower gaps those were 1.3%, 7% and 27%, the last mostly in a few cases. Cross-sections typically moved under twofold, but at worst by over 10⁵ (in Ge). By the later, fuller set of those repeats, about one in nine distances between the minima, and one in seven Huang–Rhys factors, moved by 10% or more. Searching 26 crossings in all coordinates changed their barriers by about 20% of their mean, and lowered 5 by over 0.1 eV. In a small cell, VASP's HSE06 repeated 172 sums of the two relaxation energies to 0.3% of their mean in the wider gaps, and to 0.5% in the narrower. In one more it ended in another electronic state, and was 55% higher. A barrier that rests on an extended curve is rough. Searching 61 defects again, with three times the random moves, found a lower state at 7 of their 183 stable charges (4%).", "definitions": "Q is the mass-weighted distance along the straight line from the higher charge's minimum (x = 0) to the lower's (x = 1). A charge's relaxation energy is its energy at the other's structure above its own minimum. Its phonon energy is from the cell's curvature along Q about that minimum, and its Huang–Rhys factor counts the phonons in its relaxation. A barrier on the curves is the least classical energy at which the two states meet, with the carrier at its band's edge. Tunnelling or a crossing off the line can make a real activation energy far lower, and a repulsive centre's field adds to it. Marcus's is (released − λ)²/4λ, for the mean relaxation energy λ, where the two are within twofold. A capture is inverted if it releases more than the final charge's relaxation energy. Light's energies are vertical ones, between the level and that band's edge. They're given where they lie in the gap and both charges keep the carrier on the defect, and don't show that it glows. A width is at half height, for a Gaussian. It takes one vibration along the line for all those in the cell, and so is narrower than they would give wherever soft and stiff ones both take part. A cross-section is for direct capture by many phonons alone, into one final structure, and is the coefficient over √(3kT/m), with the density-of-states mass. It leaves out capture through excited or hydrogen-like states, other vibrations, Auger capture and light, so a real one can be far larger. The carrier is taken to be in its band, though many oxides trap holes by themselves. A host's atom between the sites, with an empty site beside it, has sometimes just swung aside by about 1 Å, with its bonds whole. A small v is a vacancy.", "notes_with_values_in_HSE06_unless_they_name_another_method": ["Some of these results are doubtful; see the notes after them."], "band_gap_eV": {"HSE06": 5.77, "DD-r²SCAN": 6.95, "HISS": 6.62, "r²SCAN": 4.99}, "level_above_valence_band_eV": {"HSE06": 2.95, "DD-r²SCAN": 3.36, "HISS": 3.34, "r²SCAN": 2.31}, "distance_between_the_minima_u½Å": {"HSE06": 0.93, "DD-r²SCAN": 0.95, "HISS": 0.94, "r²SCAN": 0.94}, "longest_move_of_an_atom_Å": {"HSE06": 0.12, "DD-r²SCAN": 0.13, "HISS": 0.12, "r²SCAN": 0.12}, "part_of_each_relaxation_energy_from_ions_beyond_the_cell_eV": 0.21, "states": [{"charge": 0, "net_spin_μB": 0, "structure_in_HSE06": "One C lies 0.59 Å from a 4-fold site of Si, with 3 N at 1.29 to 1.47 Å. Those two atoms are 3.76 Å apart.", "relaxation_energy_eV": {"HSE06": 0.93, "DD-r²SCAN": 1.03, "HISS": 1.06, "r²SCAN": 0.86}, "phonon_energy_meV": {"HSE06": 85, "DD-r²SCAN": 89, "HISS": 92, "r²SCAN": 81}, "Huang_Rhys_factor": {"HSE06": 10.0, "DD-r²SCAN": 11.0, "HISS": 11.0, "r²SCAN": 9.7}}, {"charge": -1, "net_spin_μB": 1, "structure_in_HSE06": "One C lies 0.41 Å from a 4-fold site of Si, with 3 N at 1.45 to 1.47 Å. One C lies 0.62 Å from a 4-fold site of Si, with 3 N at 1.28 to 1.47 Å. Those two atoms are 3.67 Å apart.", "relaxation_energy_eV": {"HSE06": 0.84, "DD-r²SCAN": 0.93, "HISS": 0.95, "r²SCAN": 0.8}, "phonon_energy_meV": {"HSE06": 80, "DD-r²SCAN": 84, "HISS": 86, "r²SCAN": 77}, "Huang_Rhys_factor": {"HSE06": 9.5, "DD-r²SCAN": 10.0, "HISS": 10.0, "r²SCAN": 9.4}}], "electron_capture": {"reaction": "C_Si–C_Si(0) + e⁻ → C_Si–C_Si(-1)", "centre": "neutral", "energy_released_eV": {"HSE06": 2.82, "DD-r²SCAN": 3.59, "HISS": 3.29, "r²SCAN": 2.68}, "barrier_on_the_curves_eV": {"DD-r²SCAN": "over 2.5"}, "Marcus's_barrier_eV": {"HSE06": 1.06, "DD-r²SCAN": 1.74, "HISS": 1.3, "r²SCAN": 1.02}, "emitted_light_eV": {"HSE06": 1.98, "DD-r²SCAN": 2.66, "HISS": 2.34, "r²SCAN": 1.87}, "its_width_at_0_K_eV": {"HSE06": 0.63, "DD-r²SCAN": 0.66, "HISS": 0.67, "r²SCAN": 0.61}, "absorbed_light_that_frees_the_carrier_eV": {"HSE06": 3.75, "DD-r²SCAN": 4.62, "HISS": 4.34, "r²SCAN": 3.54}, "doubts_on_the_cross_section": "In HSE06 the capture releases over three times its relaxation energy, where one vibration gives far too little, and other routes usually take over.", "direct_multiphonon_cross_section_at_300_K_cm²": {"HSE06": 8.5e-22, "DD-r²SCAN": "under 1e-24", "HISS": 2.3e-23, "r²SCAN": 2.4e-21}, "in_HSE06": {"coupling_eV_per_u½Å": 0.07, "coupling_taken_at": "C_Si–C_Si(-1)", "Sommerfeld_factor_at_300_K": 1.0, "coefficient_at_300_K_cm³_per_s": 1.2e-14, "cross_section_cm²": {"150 K": 8.9e-22, "450 K": 1.4e-21}, "its_activation_energy_near_300_K_eV": 0.02}}, "hole_capture": {"reaction": "C_Si–C_Si(-1) + h⁺ → C_Si–C_Si(0)", "centre": "attractive", "energy_released_eV": {"HSE06": 2.95, "DD-r²SCAN": 3.36, "HISS": 3.34, "r²SCAN": 2.31}, "Marcus's_barrier_eV": {"HSE06": 1.21, "DD-r²SCAN": 1.45, "HISS": 1.36, "r²SCAN": 0.65}, "emitted_light_eV": {"HSE06": 2.02, "DD-r²SCAN": 2.33, "HISS": 2.28, "r²SCAN": 1.45}, "its_width_at_0_K_eV": {"HSE06": 0.69, "DD-r²SCAN": 0.74, "HISS": 0.76, "r²SCAN": 0.65}, "absorbed_light_that_frees_the_carrier_eV": {"HSE06": 3.79, "DD-r²SCAN": 4.29, "HISS": 4.29, "r²SCAN": 3.11}, "doubts_on_the_cross_section": "In HSE06 the capture releases over three times its relaxation energy, where one vibration gives far too little, and other routes usually take over. An attractive centre often captures much faster through its hydrogen-like states.", "direct_multiphonon_cross_section_at_300_K_cm²": {"HSE06": 1.9e-20, "DD-r²SCAN": 1.3e-21, "HISS": 5.3e-21, "r²SCAN": 4.6e-18}, "its_range_among_the_hybrids_in_decades": 1.2, "in_HSE06": {"coupling_eV_per_u½Å": 0.024, "coupling_taken_at": "C_Si–C_Si(0)", "Sommerfeld_factor_at_300_K": 21.0, "coefficient_at_300_K_cm³_per_s": 2.3e-13, "cross_section_cm²": {"150 K": 2.5e-20, "450 K": 3.2e-20}, "its_activation_energy_near_300_K_eV": 0.01}}, "agreement_between_methods": {"the_level_lies": {"in the gap's upper half": "HSE06 and HISS", "in the gap's lower half": "DD-r²SCAN and r²SCAN"}, "the_lower_barrier_on_the_curves_is": {"the hole's": "HSE06, DD-r²SCAN, HISS and r²SCAN"}, "the_electron's_capture_is": {"inverted": "HSE06, DD-r²SCAN, HISS and r²SCAN"}, "the_hole's_capture_is": {"inverted": "HSE06, DD-r²SCAN, HISS and r²SCAN"}, "range_of_λ_among_the_hybrids_as_percent_of_its_mean": 12}, "atoms_in_HSE06": {"orbital_that_takes_the_carrier": "By Löwdin's projections at x = 0.5 and one k-point, which can make like atoms differ, it has 52% on C1 (mostly p), 13% on N2 (mostly p) and 6% on N5 (mostly p), and 2% on the half of the atoms that is furthest from the defect.", "bonds_and_near_distances_that_change_most_Å_from_0_to_-1": ["N2–C1 1.351 → 1.448", "Si2–N2 1.860 → 1.770", "Si1–N2 1.827 → 1.754", "N4–Si4 1.869 → 1.805", "Si3–N5 1.841 → 1.785", "N5–C1 1.418 → 1.470"], "columns": "atom | place at x = 0, in Å from the defect's middle | move to x = 1, in Å | moments at x = 0 and 1, in μB | Bader charges likewise", "nearest_atoms": ["C1 | -0.05 -1.46 -1.18 | -0.02 0.09 0.08 | 0.00 0.53 | 1.42 1.03", "C2 | 0.05 1.46 1.18 | 0.02 0.01 0.03 | 0.00 0.02 | 1.51 1.52", "N1 | 0.14 0.18 1.02 | 0.05 0.03 0.05 | 0.00 0.01 | -1.75 -1.75", "N3 | 1.20 2.19 0.83 | 0.01 0.02 0.01 | 0.00 0.01 | -1.88 -1.89", "N4 | -0.06 -0.40 -2.11 | -0.03 0.04 -0.03 | 0.00 0.06 | -1.82 -1.91", "N5 | -1.28 -2.08 -0.85 | -0.03 -0.04 0.01 | 0.00 0.07 | -1.84 -1.94", "N6 | -0.92 2.02 2.13 | 0.00 0.01 0.01 | 0.00 0.00 | -1.90 -1.91", "Si1 | 1.04 -3.92 -0.76 | 0.01 0.06 -0.02 | 0.00 0.02 | 3.17 3.17", "Si2 | 2.84 -1.46 -0.78 | -0.04 -0.03 0.01 | 0.00 0.02 | 3.17 3.17", "Si3 | -2.18 -2.60 0.67 | 0.00 0.02 -0.03 | 0.00 0.02 | 3.17 3.16", "Si4 | -0.33 1.45 -2.08 | 0.01 -0.02 0.00 | 0.00 0.02 | 3.16 3.17"]}, "curves_in_HSE06": {"columns": "x | Q in u½Å | the cell's energy in eV above its own minimum, of C_Si–C_Si(0) | of C_Si–C_Si(-1). Brackets mark a point that the curve leaves out, as one charge's electrons are changing their state there or before it, and a dash one that wasn't obtained.", "points": ["-1.85 | -1.72 | 2.595 | (4.840)", "-1.36 | -1.27 | 1.399 | 3.356", "-0.89 | -0.83 | 0.602 | 2.190", "-0.44 | -0.41 | 0.143 | 1.282", "0.00 | 0.00 | 0.000 | 0.633", "0.25 | 0.23 | 0.046 | 0.360", "0.50 | 0.47 | 0.184 | 0.162", "0.75 | 0.70 | 0.410 | 0.041", "1.00 | 0.93 | 0.721 | 0.000", "1.46 | 1.37 | 1.512 | 0.145", "1.94 | 1.81 | 2.592 | 0.606", "2.42 | 2.26 | 3.925 | 1.404", "2.93 | 2.73 | 5.541 | 2.602"]}, "host_crystal": {"primitive_cell_Å": ["0.0000 0.0000 -2.9061", "3.8027 -6.5865 0.0000", "-7.6055 0.0000 0.0000"], "supercell_matrix": [[0, 2, 1], [0, 1, -1], [-4, -1, 0]], "nearest_image_Å": 13.2, "means_over_directions_in_r²SCAN": {"optical_permittivity": 4.02, "static_permittivity": 7.75, "mean_longitudinal_optical_phonon_meV": 130}, "masses_of_one_band_and_valley_in_HSE06": {"electron": {"density_of_states": 0.71, "harmonic_mean": 0.47}, "hole": {"density_of_states": 1.0, "harmonic_mean": 0.96}}}, "notes_on_the_results": {"notes_with_values_in_HSE06_unless_they_name_another_method": ["This C_Si–C_Si(0) lies 0.37 eV above the lowest that was found at that charge, and so is metastable. The level between the two charges' lowest states is at 3.32 eV from the valence band's edge.", "C_Si–C_Si(-1) is never the lowest charge (a negative U), by at least 0.14 eV: 0 and -2 are equal at 3.19 eV from the valence band's edge.", "In the search for starts this pair at 0 lay above its separated parts at every Fermi level, so there it isn't bound, and would last only while they can't move."]}, "run_times": ["HSE06 relaxation and search for lower electronic states in our DFT code, 4 runs (168 atoms): 17 to 29 s each on one H100.", "HSE06 in our DFT code: both charges' relaxations, the points of both curves, and the searches for lower electronic states (168 atoms): 122 s on one H100.", "HSE06 relaxation of the perfect supercell, and band edges in the primitive cell, in our DFT code (168 atoms): 27 s on one H200.", "HSE06 electron–phonon couplings with the band edges in our DFT code (168 atoms): 97 s on one H100.", "DD-r²SCAN in our DFT code: both charges' relaxations, the points of both curves, and the searches for lower electronic states (168 atoms): 197 s on one H100.", "DD-r²SCAN relaxation of the perfect supercell, and band edges in the primitive cell, in our DFT code (168 atoms): 17 s on one H200.", "HISS in our DFT code: both charges' relaxations, the points of both curves, and the searches for lower electronic states (168 atoms): 168 s on one H100.", "HISS relaxation of the perfect supercell, and band edges in the primitive cell, in our DFT code (168 atoms): 37 s on one H200.", "r²SCAN in our DFT code: both charges' relaxations, the points of both curves, and the searches for lower electronic states (168 atoms): 635 s on 32 vCPUs (Intel Xeon 6975P-C).", "r²SCAN relaxation of the perfect supercell, and band edges in the primitive cell, in our DFT code (168 atoms): 12 s on 32 vCPUs (AMD EPYC)."]}